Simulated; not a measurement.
{"formula": "Eu2Tc2O7", "space_group": "Fd-3m", "property": "optical response and colour of a metal", "method": {"name": "r²SCAN", "program": "dft", "known_error": "In our tests on 21 metals, its reflectance near 633 nm missed the measured one by 4 percentage points in the median, but by 19 to 28 in copper, TiN and AuAl₂, and in an earlier test by 38 in VN."}, "notes": ["The spectrum is that of independent particles, without local fields or spin–orbit coupling. The free electrons' damping isn't calculated, but taken as 0.1 eV. The transitions between bands are smeared by 0.1 eV, and their lifetimes, which would smooth peaks and dips, are left out.", "A reflectance is a flat surface's at normal incidence, and the colour is that of its mirror reflection in daylight. They and ε are means over polarisations. The film is free-standing and has that mean ε, and the sunlight is AM1.5G. The sphere is far smaller than the wavelength, and a value for a range is a mean over photon energy.", "The lowest plasmon is taken as the first energy at which ε₁ rises through zero with an ε₂ under 2, or under 5 if that zero is sharp. The strongest peak of energy loss can lie far higher. Over 8 eV ε₁ often grazes zero, so the plasmon can be many eV wide, and another zero could have counted. Its energy hasn't been tested against measurement.", "The remaining notes are on the crystal's structure and ground state.", "r²SCAN can make the volume of a compound of divalent Eu 5% too small. It also binds trivalent Eu too weakly, by about 0.6 eV for each Eu atom beyond its usual error, in our test against measurement.", "r²SCAN can give a metal moments that are too large, or that the real one lacks, and can choose the wrong order."], "caution": "Some of these results are doubtful; see the notes after them.", "values": {"unscreened_plasma_energy_of_free_electrons_eV": 0.58, "lowest_plasmon_eV": 13.34, "interband_onset_eV": null, "reflectance_percent": {"450 nm": 20, "550 nm": 20, "633 nm": 18, "650 nm": 18}, "permittivity_at_633_nm": {"ε1": 5.9, "ε2": 1.8}, "interband_ε2": {"0.5 eV": 9.4, "0.75 eV": 4.7, "1 eV": 2.4, "1.25 eV": 1.1, "1.5 eV": 2.3, "2 eV": 1.7, "3 eV": 1.5, "5 eV": 5.0}, "colour_CIELAB": {"L*": 52, "a*": -2, "b*": 0, "C*": 2}, "sunlight_absorbed_by_an_opaque_piece_percent": 80, "daylight_through_a_10_nm_film_percent": 76, "width_of_hyperbolic_range_eV": null, "absorption_of_a_small_sphere_in_water_um2_per_um3": {"400 to 700 nm": 5.5, "700 to 1350 nm": 3.9}, "mean_interband_ε2_from_800_to_2500_nm": 3.3}, "structure": {"origin_choice": 2, "cell": {"a": 10.36}, "sites": [["Eu", "16c", 0, 0, 0], ["Tc", "16d", 0.5, 0.5, 0.5], ["O", "8a", 0.125, 0.125, 0.125], ["O", "48f", 0.4226, 0.125, 0.125]], "relaxed_in": "r²SCAN", "starting_structure": "a guess, made by putting other elements into another crystal's structure, and relaxing or resizing it with learned potentials"}, "ground_state": {"method": "r²SCAN", "program": "dft", "energy_above_hull_meV_per_atom": 0, "magnetic_order": "ferrimagnetic", "kind_of_order_is_decided_in_this_method": false}, "notes_on_the_results": {"notes": ["The mean ε₁ first rises through zero at 0.54 eV, but with an ε₂ of 8.2 that is too damped to count as a plasmon. The lowest zero that is sharp, or has little loss, is the plasmon at 13.34 eV.", "Up to 8 eV, the mean ε₂ of the transitions between bands has local peaks of 2.5 at 2.7 eV and 6.1 at 4.2 eV. It is already over 1 at 0.3 eV, the lowest energy that is looked at, so no onset is given. A clear window, in which it stays under 1 just above the plasmon, is looked for only where the plasmon lies under 5 eV.", "At 633 nm, depending on the polarisation, the reflectance runs from 15 to 25%, a contrast of 10 points.", "Between 0.5 and 5 eV, a small sphere of it in water absorbs with its most prominent peak at 0.88 eV, where its cross-section for each volume is 7.7 μm² per μm³ and ε is 1.2 + 4.3i for the polarisation that absorbs most. By 5 eV that cross-section has risen further, to 40. The sphere's plasmon needs ε₁ near −3.5 and a small ε₂.", "From 0.31 eV to 0.67 eV, ε₁ is negative for one polarisation and positive for another. But to count as hyperbolic it has to be larger in size than ε₂ in both, and no such range is 0.05 eV wide. Within that stretch it comes nearest at 0.52 eV, where ε is −3.1 + 11i at 37° from b and 5.4 + 4.0i at 55° from b.", "These are the figures of the magnetic order that is given, and can change much with that order. The plasma energy and colour can be far off if the moments are false. Its magnetic order, with its orbitals, has less symmetry than the structure, and so adds to any difference between polarisations. Domains, or warmth, would average that part out. r²SCAN misplaces the f levels of Eu, so the transitions from or to them are unreliable.", "The order of its spins splits polarisations that the structure makes alike, so its contrast between polarisations and any hyperbolic range may owe something to that order, and aren't given as values.", "The remaining notes are on the crystal's structure and ground state.", "Its Eu has a moment of about 6 μB, which marks it as trivalent, or nearly so. The real trivalent ion has no moment in its ground state, since its orbital moment, which is left out here, cancels its spin. r²SCAN also puts its one empty majority-spin 4f level at or just above the Fermi level, which closes any real gap or makes it far too narrow.", "The magnetic order is undecided, since the lowest states are too close to rank with confidence.", "In its magnetic order, a distortion strains the crystal by up to 0.4% and shifts atoms by up to 0.01 Å, which is averaged out in the structure that is given.", "r²SCAN puts europium's filled 4f states too high, which often closes a gap, and then makes its magnetic order unreliable. In that functional the crystal's electrons nearly fill whole bands, so the real one may well be a semiconductor."]}, "run_times": {"this_property": ["r²SCAN single point with independent-particle optics (22 atoms, 7×7×7 k-mesh, 278 bands, k·p interpolation between the k-points, spin-polarised): 3.5 min on 16 vCPUs (Intel Xeon)."]}}